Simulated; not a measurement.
{"what": "The passage of one Pd atom through graphene with a six-atom hole (one ring) whose 6 rim atoms each carry one H.", "series": ["Metals through graphene with a six-atom hole (one ring) whose 6 rim atoms each carry one H (the metal changes)", "Pd through openings in graphene (the opening changes)", "Pd through sheets with a six-atom hole (one ring) whose 6 rim atoms each carry one H (the sheet changes)"], "method": "Plane-wave PAW DFT in our DFT code, with a smooth cutoff about 510 eV, Gaussian smearing of 0.05 eV, a dipole correction and a search for lower electronic states at each minimum and top. Structures, and every value that names no other method, are from r²SCAN+rVV10 on a shifted 2×2 k-mesh, at its own lattice constant. The values of HSE06+rVV10, rev-vdW-DF2, RPBE are single points at those structures, and not their own minima or saddles. HSE06's rVV10 has our DFT code's own fitted damping. RPBE has no dispersion. Each value under energies includes the change that r²SCAN+rVV10 gave on a shifted 4×4 k-mesh. The periodic cell is neutral, with one guest, and the sheet free-standing, with no substrate, metal film or field. Energies are static, with no zero-point or thermal terms, and with collinear spin and no spin–orbit coupling.", "search": "The learned potential PET-MAD-S 1.6 proposed the structures: it dropped the atom on up to ten spots of each face (or of one, where they're alike) and put it at 16 random places in the sheet, all within 3.4 Å of the defect's middle, and relaxed 9 ways through, of which 1 had its minima relaxed in DFT. The minima and tops given here were then relaxed in r²SCAN+rVV10, with every atom free and the cell fixed, the tops by a climbing elastic band. The atom was also dropped into the widest channel in r²SCAN+rVV10 itself. The path is the lowest over all those hops, which may be joined through copies by symmetry. Hops that looked far lower than the highest weren't climbed. No path was tried on which the atom stays behind in place of one of the sheet's, so a lower route may exist.", "lab_check": "The barriers are unchecked, as we found no measured one for a metal's passage through a known opening. Against related measurements, mostly on supported sheets or bulk crystals, r²SCAN+rVV10 missed two of our marks. Taking a top under the free atom's energy plus 0.3 eV as passable, it gave 4 of 5 reported outcomes (3 of them inferred with DFT's help), but not the only one that was blocked, Au at bilayer silica. For K on graphene it gave a binding 46% (0.46 eV) stronger, and a height just over 7% lower, than those on graphite, against marks of 25% and 7%. It met our marks on 6 bond lengths in graphene's holes (1.2% off on average; 4 are EXAFS fits of N-doped carbon powders) and on adatoms' sites and magnetism (5 of 6 right, but not Co's site).", "known_errors": "The search can miss a lower path or minimum. A second one, with other random starts and twice the effort, moved 5 of 58 random cases' barriers by over 0.1 eV: one down by 0.4 eV (53%), and four up by 8 to 14%. Another learned potential led DFT to a barrier over 0.1 eV lower in 2 of 27 (by 4 to 5%), and to such a deeper minimum in 1 of 28 (by 7% of its binding). Cells about twice as large moved 10 barriers by 0.05 eV on average (1.5% of their mean, but 45% of the smallest), and their binding energies by up to 7%, though the cases that depend most on the k-mesh weren't among them. In 4 cases VASP, on the same structures, differed by up to 0.02 eV in the barrier (at most 8%) and up to 0.13 eV in the binding energy (29% of that one).", "definitions": "A minimum counts if the guest has pulled none of the sheet's atoms from its place and lies within 4.2 Å of the defect's axis, or else only where no other was found. A landing is the lowest such one that an atom dropped from that side relaxed into, which can lie within the sheet, or at which the proposed paths stopped at over 0.5 Å from the middle on that side, if the way from there has the same top. A barrier is the path's top over that landing, so it leaves out the energy to get away again afterwards. The binding energy is the free atom's and the empty sheet's, less that of the deepest minimum that counts, which needn't lie on the path. A height is over the sheet's middle plane, as that lies about the atom. The solid metal is fcc Pd.", "empty_sheet": {"cell": "C66H6", "unstrained_lattice_constant_A": 2.455, "faces_are_alike": true, "widest_straight_channel_radius_to_the_nuclei_A": 1.82, "buckling_A": 0.02, "cell_moment_muB": {"r²SCAN+rVV10": 0.0, "HSE06+rVV10": 0.0, "rev-vdW-DF2": 0.0, "RPBE": 0.0}, "work_function_of_the_upper_face_eV": 4.26, "about": "This is the lowest form that was found from starts near the plain cut. One whose atoms have hopped to other sites could be lower.", "largest_move_as_the_opening_relaxed_A": 0.13}, "free_atom_moment_muB": {"r²SCAN+rVV10": 0.0, "HSE06+rVV10": 0.0, "rev-vdW-DF2": 0.0, "RPBE": 0.0}, "energies": {"barrier_from_above_eV": {"r²SCAN+rVV10": 0.71, "HSE06+rVV10": 0.89, "rev-vdW-DF2": 0.81, "RPBE": 0.96}, "binding_energy_eV": {"r²SCAN+rVV10": 1.74, "HSE06+rVV10": 1.38, "rev-vdW-DF2": 1.53, "RPBE": 0.94}, "top_over_the_free_atom_eV": {"r²SCAN+rVV10": -1.03, "HSE06+rVV10": -0.5, "rev-vdW-DF2": -0.72, "RPBE": 0.02}, "deepest_minimum_over_the_solid_metal_eV": {"r²SCAN+rVV10": 2.7}, "top_over_the_solid_metal_eV": {"r²SCAN+rVV10": 3.41}, "deepest_minimum_over_an_adatom_on_the_perfect_sheet_eV": {"r²SCAN+rVV10": -0.22, "HSE06+rVV10": -0.2, "rev-vdW-DF2": -0.23, "RPBE": -0.29}, "top_over_an_adatom_on_the_perfect_sheet_eV": {"r²SCAN+rVV10": 0.49, "HSE06+rVV10": 0.69, "rev-vdW-DF2": 0.58, "RPBE": 0.67}}, "agreement": {"barrier_from_above": "The 4 functionals span 0.25 eV (35% of r²SCAN+rVV10's value), and agree on the sign.", "binding_energy": "The 4 functionals span 0.80 eV (46% of r²SCAN+rVV10's value), and agree on the sign.", "top_over_the_free_atom": "The 4 functionals span 1.05 eV (102% of r²SCAN+rVV10's value), and differ in sign."}, "rates": {"about": "log₁₀ of the passages a second of an atom at the upper landing, by Arrhenius's law with an assumed, and not calculated, attempt frequency of 10¹³ per second. It leaves out getting away on the far side, and the atom's leaving by easier ways.", "at_100_C": {"r²SCAN+rVV10": 3.4, "HSE06+rVV10": 1.0, "rev-vdW-DF2": 2.1, "RPBE": 0.0, "spread_in_decades": 3.4}, "at_400_C": {"r²SCAN+rVV10": 7.7, "HSE06+rVV10": 6.3, "rev-vdW-DF2": 6.9, "RPBE": 5.8, "spread_in_decades": 1.9}}, "landing_from_above": {"height_A": 2.06, "nearest_neighbours_A": {"C": [2.12, 2.14]}, "guest_hirshfeld_moment_muB": 0.0, "guest_bader_charge_e": 0.18, "largest_move_of_a_sheet_atom_A": 0.33, "cell_moment_muB": {"r²SCAN+rVV10": 0.0, "HSE06+rVV10": 0.0, "rev-vdW-DF2": 0.0, "RPBE": 0.0}, "work_function_of_the_upper_face_eV": 3.92}, "top_of_the_path": {"height_A": 0.0, "nearest_neighbours_A": {"H": [1.93, 1.93, 1.93, 1.93, 1.98, 1.98]}, "guest_hirshfeld_moment_muB": 0.0, "guest_bader_charge_e": 0.07, "largest_move_of_a_sheet_atom_A": 0.72, "cell_moment_muB": {"r²SCAN+rVV10": 0.0, "HSE06+rVV10": 0.0, "rev-vdW-DF2": 0.0, "RPBE": 0.0}, "work_function_of_the_upper_face_eV": 4.26, "energy_of_bending_the_sheet_alone_eV": 0.26}, "path": {"about": "From above to below, in r²SCAN+rVV10, without the finer mesh. Energies count from the landing from above, and the images' include the smearing's entropy.", "steps": [{"minimum_eV": 0.0, "height_A": 2.06, "nearest_neighbours_A": {"C": [2.12, 2.14]}}, {"hop": "climbed", "top_eV": 0.71, "images_height_A": [2.06, 1.86, 1.15, 0.92, 0.0, -0.91, -1.43, -1.9, -2.06], "images_eV": [0.0, 0.06, 0.57, 0.54, 0.71, 0.54, 0.49, 0.05, 0.0], "images_cell_moment_muB": [0, 0, 0, 0, 0, 0, 0, 0, 0]}, {"minimum_eV": 0.0, "height_A": -2.06, "nearest_neighbours_A": {"C": [2.12, 2.14]}}], "crosses_this_far_from_the_axis_A": 0.0}, "structures": {"about": "Cartesian positions in Å, from r²SCAN+rVV10, of the guest and of 24 of the sheet's atoms about its way.", "cell": [[14.728, 0.0, 0.0], [-7.364, 12.755, 0.0], [0.0, 0.0, 14.0]], "empty": ["C -1.22 3.55 0.00", "C 0.00 2.89 -0.01", "C 2.47 -2.83 0.00", "C 2.51 -1.45 0.00", "C 2.51 1.45 -0.01", "C 3.69 0.72 0.00", "C 1.22 3.55 -0.01", "C 2.47 2.83 -0.01", "C 3.69 -0.72 0.00", "C -3.69 0.72 0.00", "C -2.47 -2.83 0.01", "C -1.22 -3.55 0.01", "C -3.69 -0.72 0.00", "C -2.51 -1.45 0.01", "C -2.50 1.45 0.00", "C -2.47 2.83 0.00", "C 0.00 -2.89 0.01", "C 1.22 -3.55 0.00", "H -1.57 -0.91 0.01", "H -1.57 0.91 0.00", "H 0.00 1.82 -0.01", "H 1.57 0.91 -0.01", "H 1.57 -0.91 0.00", "H 0.00 -1.82 0.01"], "landing_from_above": ["Pd 0.70 3.01 2.19", "C -1.24 3.56 0.17", "C -0.01 2.86 0.21", "C 2.47 -2.83 -0.12", "C 2.51 -1.45 -0.15", "C 2.51 1.44 -0.01", "C 3.69 0.72 -0.08", "C 1.23 3.55 0.19", "C 2.48 2.82 0.05", "C 3.69 -0.72 -0.11", "C -3.69 0.72 0.09", "C -2.47 -2.83 -0.01", "C -1.22 -3.55 -0.05", "C -3.69 -0.72 0.05", "C -2.50 -1.44 0.01", "C -2.51 1.45 0.19", "C -2.48 2.84 0.14", "C 0.00 -2.89 -0.10", "C 1.22 -3.55 -0.11", "H -1.57 -0.90 -0.01", "H -1.59 0.91 0.33", "H -0.02 1.81 -0.06", "H 1.58 0.91 0.03", "H 1.58 -0.91 -0.20", "H 0.00 -1.81 -0.12"], "top_of_the_path": ["Pd 0.00 0.00 0.00", "C -1.22 3.56 0.30", "C 0.02 2.91 0.31", "C 2.47 -2.84 -0.37", "C 2.53 -1.46 -0.50", "C 2.51 1.47 -0.31", "C 3.69 0.73 -0.30", "C 1.22 3.56 0.07", "C 2.47 2.84 -0.08", "C 3.70 -0.72 -0.37", "C -3.70 0.72 0.38", "C -2.47 -2.84 0.08", "C -1.22 -3.56 -0.07", "C -3.69 -0.73 0.30", "C -2.51 -1.47 0.31", "C -2.53 1.46 0.51", "C -2.47 2.84 0.38", "C -0.02 -2.91 -0.30", "C 1.22 -3.56 -0.29", "H -1.57 -0.97 0.56", "H -1.60 0.93 0.72", "H 0.06 1.85 0.56", "H 1.57 0.97 -0.56", "H 1.60 -0.93 -0.71", "H -0.05 -1.84 -0.54"]}, "run_times": ["relaxation with r²SCAN+rVV10 in our DFT code (2 atoms): 4 s on 8 vCPUs (AMD EPYC).", "starting structures, relaxed by the learned potential PET-MAD-S 1.6 (72 atoms): 65 s on 4 vCPUs (AMD EPYC).", "r²SCAN+rVV10 relaxations in our DFT code, with searches for lower electronic states, 11 runs (72 to 73 atoms): 57 to 363 s each on 16 vCPUs (AMD EPYC).", "a search for resting places and paths, by the learned potential PET-MAD-S 1.6 (73 atoms): 1,112 s on 8 vCPUs (AMD EPYC).", "r²SCAN+rVV10 climbing elastic band in our DFT code, with a search for lower electronic states at its top (73 atoms): 641 s on 16 vCPUs (AMD EPYC).", "single points in our DFT code, with searches for lower electronic states, by r²SCAN+rVV10, rev-vdW-DF2, RPBE, 4 runs (1 to 73 atoms): 174 to 417 s each on 16 vCPUs (AMD EPYC).", "HSE06+rVV10 single point in our DFT code, started from r²SCAN+rVV10's, with searches for lower electronic states, 4 runs (1 to 73 atoms): 22 to 36 s each on one H200.", "single points in our DFT code, with searches for lower electronic states, by r²SCAN+rVV10 (72 atoms): 88 s on 16 vCPUs (AMD EPYC).", "r²SCAN+rVV10 relaxation of the solid metal in our DFT code (1 atoms): 19 s on 8 vCPUs (AMD EPYC)."]}